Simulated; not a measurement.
{"material": "monolayer GeSe on HfN(100)", "family": "contacts to monolayer semiconductors", "design": {"channel": "GeSe", "contact": "HfN", "face": null}, "system": "monolayer GeSe on HfN(100)", "channel": "GeSe", "contact": "HfN", "contact_structure": "rock salt", "contact_face": "(100)", "method": "One unstrained sheet on a slab of the contact, relaxed in r²SCAN+rVV10 by our DFT code, with 0.1 eV of Gaussian smearing, from a structure that the learned potential PET-MAD had chosen and relaxed. The free sheet's HSE06 band edges, with spin–orbit shifts from r²SCAN in VASP, are placed by the electrostatic potential at the sheet's innermost atoms. The values are the cells' weighted mean.", "check_against_measurements": {"summary": "Against published spectra of 18 monolayers on clean conductors (such as those of Bruix et al.), hole barriers were 0.20 eV off (root mean square, and 0.64 at worst), and the change from one channel to another 0.13 eV off, while three monolayer transistors' electron barriers (Xing et al. and Liu et al.) were 0.16 to 0.63 eV under the calculated ones. The change from one contact to another is much less sure: in those spectra it was 0.23 eV off, no better than predicting no change (0.20), and in devices, mostly of thicker flakes that were calculated as one sheet, it was 0.34 eV off against 0.42, a gain that rests on one laboratory's series, with only 5 of 14 large calculated changes measured at half their size or more. One more measured contact gave no result, as its relaxation didn't settle. A later comparison, with one spectrum each of MoSSe, WSSe, PtTe₂, phosphorene, arsenene and PbI₂ (such as that of Sakano et al.), was worse: their hole barriers were 0.38 eV off (0.73 for phosphorene), and a change of channel 0.41 eV, against 0.73 for predicting none. Beyond those, only the dichalcogenides of Mo and W, PtSe₂, InSe and GaSe were compared. The other properties, the metallic compounds and most of the other contacts weren't.", "properties": {"electron barrier": {"bar": "missed, with an error of 0.23 eV in a change of contact in spectra, against 0.20 for predicting no change, though it met the bar in devices and, over all the spectra, for a change of channel", "least_change_taken_as_resolved": "0.45 eV"}, "hole barrier": {"bar": "missed, with an error of 0.23 eV in a change of contact in spectra, against 0.20 for predicting no change, though it met the bar in devices and, over all the spectra, for a change of channel", "least_change_taken_as_resolved": "0.45 eV"}}, "failed": {"a barrier's change between two contacts, against spectra": "an error in a change of 0.23 eV, against a bar of 0.40 and 0.20 for predicting no change, though it beat that against devices"}}, "limits": "This is an ideal, clean and static contact to an undoped sheet, unlike a metal that is evaporated straight onto one. The free sheet's edges are moved rigidly, which leaves out the contact's screening of the gap and the mixing of their states. Barriers read from transistors can be far lower. Only pure Fe, Co and Ni have spin, and no charge density wave is looked for, though a contact's free top layer can relax into one. The sheet can shift one thin slab's work function by up to about 0.3 eV.", "caution": "Some of these results are doubtful; see the notes after them.", "definitions": "The electron barrier is the sheet's conduction edge less the Fermi level, and the hole barrier the Fermi level less its valence edge. The spacing is between the two facing planes of atoms. The work of separation parts the two without letting either relax.", "free_sheet": {"structure": "puckered", "lattice_A": [3.768, 4.628], "ionisation_energy_eV": 5.114, "electron_affinity_eV": 3.244}, "values": {"electron_barrier_eV": 0.414, "hole_barrier_eV": 1.456, "work_function_of_slab_underside_eV": 2.306, "vacuum_level_change_on_adding_sheet_eV": 1.481, "rigid_work_of_separation_J_per_m2": 1.56, "spacing_between_outer_planes_A": 2.854}, "cells": [{"contact_thickness": "4 planes", "contact_strains": [0.0234, -0.0247], "area_A2": 122.07, "weight": 0.5, "values": {"electron_barrier_eV": 0.483, "hole_barrier_eV": 1.387, "work_function_of_slab_underside_eV": 2.316, "vacuum_level_change_on_adding_sheet_eV": 1.556, "rigid_work_of_separation_J_per_m2": 1.74, "spacing_between_outer_planes_A": 2.827}, "largest_force_eV_per_A": 0.037, "structure_from_learned_potential": {"cell_A": [[-7.537, 4.628, 0.0], [-3.768, -13.884, 0.0], [0.0, 0.0, 26.766]], "symbols": ["Ge", "Ge", "Se", "Se", "Ge", "Ge", "Se", "Se", "Ge", "Ge", "Se", "Se", "Ge", "Ge", "Se", "Se", "Ge", "Ge", "Se", "Se", "Ge", "Ge", "Se", "Se", "Ge", "Ge", "Se", "Se", "Hf", "Hf", "Hf", "Hf", "Hf", "Hf", "Hf", "Hf", "Hf", "Hf", "Hf", "Hf", "N", "N", "N", "N", "N", "N", "N", "N", "N", "N", "N", "N", "Hf", "Hf", "Hf", "Hf", "Hf", "Hf", "Hf", "Hf", "Hf", "Hf", "Hf", "Hf", "N", "N", "N", "N", "N", "N", "N", "N", "N", "N", "N", "N", "Hf", "Hf", "Hf", "Hf", "Hf", "Hf", "Hf", "Hf", "Hf", "Hf", "Hf", "Hf", "N", "N", "N", "N", "N", "N", "N", "N", "N", "N", "N", "N", "Hf", "Hf", "Hf", "Hf", "Hf", "Hf", "Hf", "Hf", "Hf", "Hf", "Hf", "Hf", "N", "N", "N", "N", "N", "N", "N", "N", "N", "N", "N", "N"], "positions_A": [[-13.854, -10.492, 16.678], [-11.93, -7.747, 19.274], [-13.763, -9.46, 18.988], [-11.844, -6.94, 16.748], [-13.73, -5.118, 17.024], [-11.814, -3.316, 19.46], [-13.754, -4.98, 19.562], [-11.868, -2.74, 16.859], [-13.726, -0.987, 16.747], [-11.838, 1.095, 19.766], [-13.73, -0.556, 19.255], [-11.819, 1.665, 17.315], [-10.159, -9.995, 16.727], [-8.15, -7.892, 19.422], [-10.114, -9.538, 19.184], [-8.07, -7.47, 16.854], [-9.786, -5.502, 16.747], [-8.034, -3.432, 19.685], [-9.921, -5.067, 19.258], [-8.11, -2.772, 17.217], [-9.92, -0.987, 16.854], [-8.039, 1.29, 19.371], [-9.903, -0.498, 19.332], [-8.074, 1.843, 16.871], [-6.125, -1.341, 16.759], [-4.324, 1.475, 19.212], [-6.116, -0.304, 19.067], [-4.337, 2.342, 16.732], [-6.935, 1.532, 13.83], [-7.56, -11.586, 13.87], [-6.261, -1.524, 13.851], [-3.124, -0.769, 13.855], [0.02, 0.007, 13.839], [-8.81, -5.385, 13.83], [-5.672, -4.634, 13.839], [-2.524, -3.871, 13.825], [-8.146, -8.453, 13.848], [-4.99, -7.707, 13.856], [-1.866, -6.931, 13.809], [-4.409, -10.828, 13.857], [-5.653, -12.734, 13.851], [-10.042, -7.333, 13.838], [-1.245, -1.929, 13.818], [-9.414, -10.416, 13.828], [-6.276, -9.643, 13.914], [-3.771, -5.781, 13.851], [-8.158, -0.382, 13.855], [-5.02, 0.394, 13.85], [-3.135, -8.858, 13.843], [-7.538, -3.472, 13.868], [-4.398, -2.716, 13.869], [-6.909, -6.56, 13.841], [-1.256, -1.928, 11.57], [-9.421, -10.413, 11.57], [-8.165, -0.386, 11.57], [-5.024, 0.386, 11.57], [-5.652, -12.727, 11.57], [-3.14, -8.87, 11.57], [-7.537, -3.471, 11.57], [-4.396, -2.7, 11.57], [-10.049, -7.328, 11.57], [-6.909, -6.556, 11.57], [-3.768, -5.785, 11.57], [-6.28, -9.641, 11.57], [-7.537, -11.57, 11.69], [-4.396, -10.798, 11.69], [-3.14, -0.771, 11.69], [-3.768, -13.884, 11.69], [-8.165, -8.484, 11.69], [-5.652, -4.628, 11.69], [-2.512, -3.857, 11.69], [-6.909, 1.543, 11.69], [-5.024, -7.713, 11.69], [-1.884, -6.942, 11.69], [-6.28, -1.543, 11.69], [-8.793, -5.399, 11.69], [-3.14, -0.771, 9.378], [-3.768, -13.884, 9.378], [-2.512, -3.857, 9.378], [-6.909, 1.543, 9.378], [-7.537, -11.57, 9.378], [-5.024, -7.713, 9.378], [-1.884, -6.942, 9.378], [-6.28, -1.543, 9.378], [-4.396, -10.798, 9.378], [-8.793, -5.399, 9.378], [-5.652, -4.628, 9.378], [-8.165, -8.484, 9.378], [-9.421, -10.413, 9.296], [-6.28, -9.641, 9.296], [-5.024, 0.386, 9.296], [-5.652, -12.727, 9.296], [-10.049, -7.328, 9.296], [-7.537, -3.471, 9.296], [-4.396, -2.7, 9.296], [-1.256, -1.928, 9.296], [-6.909, -6.556, 9.296], [-3.768, -5.785, 9.296], [-8.165, -0.386, 9.296], [-3.14, -8.87, 9.296], [-5.024, 0.386, 7.187], [-5.652, -12.727, 7.187], [-4.396, -2.7, 7.187], [-1.256, -1.928, 7.187], [-9.421, -10.413, 7.187], [-6.909, -6.556, 7.187], [-3.768, -5.785, 7.187], [-8.165, -0.386, 7.187], [-6.28, -9.641, 7.187], [-3.14, -8.87, 7.187], [-7.537, -3.471, 7.187], [-10.049, -7.328, 7.187], [-3.768, -13.884, 7.0], [-8.165, -8.484, 7.0], [-6.909, 1.543, 7.0], [-7.537, -11.57, 7.0], [-4.396, -10.798, 7.0], [-1.884, -6.942, 7.0], [-6.28, -1.543, 7.0], [-3.14, -0.771, 7.0], [-8.793, -5.399, 7.0], [-5.652, -4.628, 7.0], [-2.512, -3.857, 7.0], [-5.024, -7.713, 7.0]]}, "structure_after_dft": {"cell_A": [[-7.537, 4.628, 0.0], [-3.768, -13.884, 0.0], [0.0, 0.0, 26.766]], "symbols": ["Ge", "Ge", "Se", "Se", "Ge", "Ge", "Se", "Se", "Ge", "Ge", "Se", "Se", "Ge", "Ge", "Se", "Se", "Ge", "Ge", "Se", "Se", "Ge", "Ge", "Se", "Se", "Ge", "Ge", "Se", "Se", "Hf", "Hf", "Hf", "Hf", "Hf", "Hf", "Hf", "Hf", "Hf", "Hf", "Hf", "Hf", "N", "N", "N", "N", "N", "N", "N", "N", "N", "N", "N", "N", "Hf", "Hf", "Hf", "Hf", "Hf", "Hf", "Hf", "Hf", "Hf", "Hf", "Hf", "Hf", "N", "N", "N", "N", "N", "N", "N", "N", "N", "N", "N", "N", "Hf", "Hf", "Hf", "Hf", "Hf", "Hf", "Hf", "Hf", "Hf", "Hf", "Hf", "Hf", "N", "N", "N", "N", "N", "N", "N", "N", "N", "N", "N", "N", "Hf", "Hf", "Hf", "Hf", "Hf", "Hf", "Hf", "Hf", "Hf", "Hf", "Hf", "Hf", "N", "N", "N", "N", "N", "N", "N", "N", "N", "N", "N", "N"], "positions_A": [[-13.699, -10.769, 16.53], [-11.976, -7.752, 19.217], [-13.813, -9.372, 19.142], [-11.951, -6.846, 16.656], [-14.04, -5.191, 16.856], [-12.013, -3.199, 19.276], [-13.932, -4.931, 19.37], [-11.892, -2.884, 16.696], [-13.687, -0.825, 16.678], [-11.863, 1.173, 19.738], [-13.829, -0.388, 19.138], [-11.834, 1.737, 17.278], [-9.779, -9.846, 16.223], [-8.293, -7.801, 19.236], [-10.141, -9.461, 18.747], [-8.117, -7.026, 16.711], [-10.147, -5.056, 16.682], [-8.144, -3.171, 19.466], [-10.044, -4.844, 19.216], [-8.089, -2.581, 16.922], [-9.872, -0.69, 16.73], [-8.084, 1.267, 19.362], [-9.954, -0.503, 19.364], [-8.193, 1.313, 16.668], [-5.996, -1.135, 16.803], [-4.393, 1.444, 19.392], [-6.188, -0.354, 19.32], [-4.437, 2.088, 16.67], [-6.925, 1.57, 13.976], [-7.542, -11.597, 13.923], [-6.286, -1.52, 13.917], [-3.135, -0.804, 13.943], [-0.011, -0.002, 13.954], [-8.794, -5.391, 13.939], [-5.648, -4.6, 13.932], [-2.507, -3.836, 14.0], [-8.19, -8.46, 14.114], [-5.017, -7.703, 13.924], [-1.879, -6.919, 13.928], [-4.386, -10.816, 13.921], [-5.665, -12.738, 13.855], [-10.036, -7.317, 13.834], [-1.226, -1.91, 13.781], [-9.398, -10.44, 13.779], [-6.277, -9.641, 13.89], [-3.791, -5.774, 13.836], [-8.142, -0.382, 13.831], [-5.027, 0.384, 13.84], [-3.144, -8.845, 13.84], [-7.546, -3.46, 13.842], [-4.426, -2.725, 13.832], [-6.898, -6.554, 13.832], [-1.256, -1.928, 11.599], [-9.421, -10.413, 11.599], [-8.165, -0.386, 11.599], [-5.024, 0.386, 11.599], [-5.652, -12.727, 11.599], [-3.14, -8.87, 11.599], [-7.537, -3.471, 11.599], [-4.396, -2.7, 11.599], [-10.049, -7.328, 11.599], [-6.909, -6.556, 11.599], [-3.768, -5.785, 11.599], [-6.28, -9.641, 11.599], [-7.537, -11.57, 11.779], [-4.396, -10.798, 11.779], [-3.14, -0.771, 11.779], [-3.768, -13.884, 11.779], [-8.165, -8.484, 11.779], [-5.652, -4.628, 11.779], [-2.512, -3.857, 11.779], [-6.909, 1.543, 11.779], [-5.024, -7.713, 11.779], [-1.884, -6.942, 11.779], [-6.28, -1.543, 11.779], [-8.793, -5.399, 11.779], [-3.14, -0.771, 9.457], [-3.768, -13.884, 9.457], [-2.512, -3.857, 9.457], [-6.909, 1.543, 9.457], [-7.537, -11.57, 9.457], [-5.024, -7.713, 9.457], [-1.884, -6.942, 9.457], [-6.28, -1.543, 9.457], [-4.396, -10.798, 9.457], [-8.793, -5.399, 9.457], [-5.652, -4.628, 9.457], [-8.165, -8.484, 9.457], [-9.421, -10.413, 9.326], [-6.28, -9.641, 9.326], [-5.024, 0.386, 9.326], [-5.652, -12.727, 9.326], [-10.049, -7.328, 9.326], [-7.537, -3.471, 9.326], [-4.396, -2.7, 9.326], [-1.256, -1.928, 9.326], [-6.909, -6.556, 9.326], [-3.768, -5.785, 9.326], [-8.165, -0.386, 9.326], [-3.14, -8.87, 9.326], [-5.024, 0.386, 7.25], [-5.652, -12.727, 7.25], [-4.396, -2.7, 7.25], [-1.256, -1.928, 7.25], [-9.421, -10.413, 7.25], [-6.909, -6.556, 7.25], [-3.768, -5.785, 7.25], [-8.165, -0.386, 7.25], [-6.28, -9.641, 7.25], [-3.14, -8.87, 7.25], [-7.537, -3.471, 7.25], [-10.049, -7.328, 7.25], [-3.768, -13.884, 7.09], [-8.165, -8.484, 7.09], [-6.909, 1.543, 7.09], [-7.537, -11.57, 7.09], [-4.396, -10.798, 7.09], [-1.884, -6.942, 7.09], [-6.28, -1.543, 7.09], [-3.14, -0.771, 7.09], [-8.793, -5.399, 7.09], [-5.652, -4.628, 7.09], [-2.512, -3.857, 7.09], [-5.024, -7.713, 7.09]]}}, {"contact_thickness": "5 planes", "contact_strains": [0.0234, -0.0247], "area_A2": 122.07, "weight": 0.5, "values": {"electron_barrier_eV": 0.345, "hole_barrier_eV": 1.525, "work_function_of_slab_underside_eV": 2.296, "vacuum_level_change_on_adding_sheet_eV": 1.407, "rigid_work_of_separation_J_per_m2": 1.381, "spacing_between_outer_planes_A": 2.881}, "largest_force_eV_per_A": 0.028, "structure_from_learned_potential": {"cell_A": [[-7.537, 4.628, 0.0], [-3.768, -13.884, 0.0], [0.0, 0.0, 29.046]], "symbols": ["Ge", "Ge", "Se", "Se", "Ge", "Ge", "Se", "Se", "Ge", "Ge", "Se", "Se", "Ge", "Ge", "Se", "Se", "Ge", "Ge", "Se", "Se", "Ge", "Ge", "Se", "Se", "Ge", "Ge", "Se", "Se", "Hf", "Hf", "Hf", "Hf", "Hf", "Hf", "Hf", "Hf", "Hf", "Hf", "Hf", "Hf", "N", "N", "N", "N", "N", "N", "N", "N", "N", "N", "N", "N", "Hf", "Hf", "Hf", "Hf", "Hf", "Hf", "Hf", "Hf", "Hf", "Hf", "Hf", "Hf", "N", "N", "N", "N", "N", "N", "N", "N", "N", "N", "N", "N", "Hf", "Hf", "Hf", "Hf", "Hf", "Hf", "Hf", "Hf", "Hf", "Hf", "Hf", "Hf", "N", "N", "N", "N", "N", "N", "N", "N", "N", "N", "N", "N", "Hf", "Hf", "Hf", "Hf", "Hf", "Hf", "Hf", "Hf", "Hf", "Hf", "Hf", "Hf", "N", "N", "N", "N", "N", "N", "N", "N", "N", "N", "N", "N", "Hf", "Hf", "Hf", "Hf", "Hf", "Hf", "Hf", "Hf", "Hf", "Hf", "Hf", "Hf", "N", "N", "N", "N", "N", "N", "N", "N", "N", "N", "N", "N"], "positions_A": [[-7.38, -11.387, 19.026], [-5.579, -8.556, 21.483], [-7.367, -10.335, 21.326], [-5.594, -7.673, 19.01], [-7.646, -6.128, 19.003], [-5.641, -4.012, 21.699], [-7.602, -5.664, 21.459], [-5.565, -3.594, 19.133], [-7.283, -1.624, 19.025], [-5.524, 0.425, 21.968], [-7.415, -1.204, 21.54], [-5.601, 1.082, 19.501], [-3.806, -11.27, 18.946], [-1.888, -8.512, 21.545], [-3.713, -10.232, 21.252], [-1.803, -7.69, 19.023], [-3.688, -5.874, 19.308], [-1.768, -4.074, 21.738], [-3.711, -5.731, 21.845], [-1.82, -3.508, 19.135], [-3.675, -1.753, 19.019], [-1.787, 0.325, 22.046], [-3.681, -1.323, 21.53], [-1.766, 0.887, 19.595], [0.129, -1.756, 19.131], [2.019, 0.518, 21.641], [0.15, -1.266, 21.608], [1.983, 1.077, 19.145], [-6.89, 1.554, 16.078], [-7.518, -11.548, 16.126], [-6.298, -1.528, 16.102], [-3.16, -0.777, 16.112], [-0.012, -0.016, 16.095], [-8.772, -5.391, 16.111], [-5.632, -4.596, 16.121], [-2.477, -3.85, 16.13], [-8.192, -8.495, 16.102], [-5.048, -7.728, 16.146], [-1.898, -6.971, 16.134], [-4.38, -10.796, 16.13], [-5.653, -12.742, 16.153], [-10.038, -7.328, 16.102], [-1.259, -1.923, 16.137], [-9.414, -10.408, 16.141], [-6.275, -9.632, 16.136], [-3.763, -5.786, 16.2], [-8.16, -0.373, 16.13], [-5.025, 0.385, 16.153], [-3.14, -8.878, 16.137], [-7.53, -3.476, 16.124], [-4.397, -2.702, 16.127], [-6.901, -6.559, 16.114], [-1.256, -1.928, 13.865], [-9.421, -10.413, 13.865], [-8.165, -0.386, 13.865], [-5.024, 0.386, 13.865], [-5.652, -12.727, 13.865], [-3.14, -8.87, 13.865], [-7.537, -3.471, 13.865], [-4.396, -2.7, 13.865], [-10.049, -7.328, 13.865], [-6.909, -6.556, 13.865], [-3.768, -5.785, 13.865], [-6.28, -9.641, 13.865], [-7.537, -11.57, 13.938], [-4.396, -10.798, 13.938], [-3.14, -0.771, 13.938], [-3.768, -13.884, 13.938], [-8.165, -8.484, 13.938], [-5.652, -4.628, 13.938], [-2.512, -3.857, 13.938], [-6.909, 1.543, 13.938], [-5.024, -7.713, 13.938], [-1.884, -6.942, 13.938], [-6.28, -1.543, 13.938], [-8.793, -5.399, 13.938], [-3.14, -0.771, 11.631], [-3.768, -13.884, 11.631], [-2.512, -3.857, 11.631], [-6.909, 1.543, 11.631], [-7.537, -11.57, 11.631], [-5.024, -7.713, 11.631], [-1.884, -6.942, 11.631], [-6.28, -1.543, 11.631], [-4.396, -10.798, 11.631], [-8.793, -5.399, 11.631], [-5.652, -4.628, 11.631], [-8.165, -8.484, 11.631], [-9.421, -10.413, 11.609], [-6.28, -9.641, 11.609], [-5.024, 0.386, 11.609], [-5.652, -12.727, 11.609], [-10.049, -7.328, 11.609], [-7.537, -3.471, 11.609], [-4.396, -2.7, 11.609], [-1.256, -1.928, 11.609], [-6.909, -6.556, 11.609], [-3.768, -5.785, 11.609], [-8.165, -0.386, 11.609], [-3.14, -8.87, 11.609], [-5.024, 0.386, 9.368], [-5.652, -12.727, 9.368], [-4.396, -2.7, 9.368], [-1.256, -1.928, 9.368], [-9.421, -10.413, 9.368], [-6.909, -6.556, 9.368], [-3.768, -5.785, 9.368], [-8.165, -0.386, 9.368], [-6.28, -9.641, 9.368], [-3.14, -8.87, 9.368], [-7.537, -3.471, 9.368], [-10.049, -7.328, 9.368], [-3.768, -13.884, 9.351], [-8.165, -8.484, 9.351], [-6.909, 1.543, 9.351], [-7.537, -11.57, 9.351], [-4.396, -10.798, 9.351], [-1.884, -6.942, 9.351], [-6.28, -1.543, 9.351], [-3.14, -0.771, 9.351], [-8.793, -5.399, 9.351], [-5.652, -4.628, 9.351], [-2.512, -3.857, 9.351], [-5.024, -7.713, 9.351], [-6.909, 1.543, 7.205], [-7.537, -11.57, 7.205], [-6.28, -1.543, 7.205], [-3.14, -0.771, 7.205], [-3.768, -13.884, 7.205], [-8.793, -5.399, 7.205], [-5.652, -4.628, 7.205], [-2.512, -3.857, 7.205], [-8.165, -8.484, 7.205], [-5.024, -7.713, 7.205], [-1.884, -6.942, 7.205], [-4.396, -10.798, 7.205], [-5.652, -12.727, 7.0], [-10.049, -7.328, 7.0], [-1.256, -1.928, 7.0], [-9.421, -10.413, 7.0], [-6.28, -9.641, 7.0], [-3.768, -5.785, 7.0], [-8.165, -0.386, 7.0], [-5.024, 0.386, 7.0], [-3.14, -8.87, 7.0], [-7.537, -3.471, 7.0], [-4.396, -2.7, 7.0], [-6.909, -6.556, 7.0]]}, "structure_after_dft": {"cell_A": [[-7.537, 4.628, 0.0], [-3.768, -13.884, 0.0], [0.0, 0.0, 29.046]], "symbols": ["Ge", "Ge", "Se", "Se", "Ge", "Ge", "Se", "Se", "Ge", "Ge", "Se", "Se", "Ge", "Ge", "Se", "Se", "Ge", "Ge", "Se", "Se", "Ge", "Ge", "Se", "Se", "Ge", "Ge", "Se", "Se", "Hf", "Hf", "Hf", "Hf", "Hf", "Hf", "Hf", "Hf", "Hf", "Hf", "Hf", "Hf", "N", "N", "N", "N", "N", "N", "N", "N", "N", "N", "N", "N", "Hf", "Hf", "Hf", "Hf", "Hf", "Hf", "Hf", "Hf", "Hf", "Hf", "Hf", "Hf", "N", "N", "N", "N", "N", "N", "N", "N", "N", "N", "N", "N", "Hf", "Hf", "Hf", "Hf", "Hf", "Hf", "Hf", "Hf", "Hf", "Hf", "Hf", "Hf", "N", "N", "N", "N", "N", "N", "N", "N", "N", "N", "N", "N", "Hf", "Hf", "Hf", "Hf", "Hf", "Hf", "Hf", "Hf", "Hf", "Hf", "Hf", "Hf", "N", "N", "N", "N", "N", "N", "N", "N", "N", "N", "N", "N", "Hf", "Hf", "Hf", "Hf", "Hf", "Hf", "Hf", "Hf", "Hf", "Hf", "Hf", "Hf", "N", "N", "N", "N", "N", "N", "N", "N", "N", "N", "N", "N"], "positions_A": [[-7.407, -11.176, 19.033], [-5.59, -8.574, 21.466], [-7.458, -10.338, 21.391], [-5.649, -7.763, 18.935], [-7.416, -5.877, 18.717], [-5.697, -4.085, 21.564], [-7.625, -5.75, 21.241], [-5.634, -3.642, 18.994], [-7.275, -1.659, 18.96], [-5.616, 0.641, 21.708], [-7.476, -1.063, 21.396], [-5.71, 1.304, 19.207], [-3.73, -11.356, 18.841], [-1.881, -8.592, 21.539], [-3.718, -10.222, 21.273], [-1.816, -7.738, 18.979], [-3.743, -5.986, 19.175], [-1.89, -4.014, 21.552], [-3.784, -5.779, 21.702], [-1.974, -3.42, 19.041], [-3.792, -1.629, 18.922], [-1.841, 0.503, 22.018], [-3.767, -1.109, 21.425], [-1.83, 1.039, 19.547], [0.032, -1.441, 19.055], [1.905, 0.562, 21.546], [0.014, -1.209, 21.636], [1.786, 0.749, 18.995], [-6.883, 1.55, 16.136], [-7.522, -11.531, 16.131], [-6.296, -1.52, 16.124], [-3.142, -0.751, 16.172], [-0.002, -0.008, 16.161], [-8.79, -5.406, 16.169], [-5.652, -4.608, 16.178], [-2.487, -3.855, 16.157], [-8.19, -8.488, 16.144], [-5.038, -7.741, 16.153], [-1.89, -6.971, 16.145], [-4.373, -10.799, 16.155], [-5.671, -12.748, 16.148], [-10.027, -7.32, 16.098], [-1.262, -1.924, 16.135], [-9.408, -10.41, 16.163], [-6.278, -9.637, 16.142], [-3.775, -5.781, 16.198], [-8.167, -0.366, 16.154], [-5.02, 0.382, 16.149], [-3.148, -8.881, 16.152], [-7.542, -3.475, 16.137], [-4.398, -2.705, 16.13], [-6.9, -6.572, 16.106], [-1.256, -1.928, 13.901], [-9.421, -10.413, 13.901], [-8.165, -0.386, 13.901], [-5.024, 0.386, 13.901], [-5.652, -12.727, 13.901], [-3.14, -8.87, 13.901], [-7.537, -3.471, 13.901], [-4.396, -2.7, 13.901], [-10.049, -7.328, 13.901], [-6.909, -6.556, 13.901], [-3.768, -5.785, 13.901], [-6.28, -9.641, 13.901], [-7.537, -11.57, 13.936], [-4.396, -10.798, 13.936], [-3.14, -0.771, 13.936], [-3.768, -13.884, 13.936], [-8.165, -8.484, 13.936], [-5.652, -4.628, 13.936], [-2.512, -3.857, 13.936], [-6.909, 1.543, 13.936], [-5.024, -7.713, 13.936], [-1.884, -6.942, 13.936], [-6.28, -1.543, 13.936], [-8.793, -5.399, 13.936], [-3.14, -0.771, 11.637], [-3.768, -13.884, 11.637], [-2.512, -3.857, 11.637], [-6.909, 1.543, 11.637], [-7.537, -11.57, 11.637], [-5.024, -7.713, 11.637], [-1.884, -6.942, 11.637], [-6.28, -1.543, 11.637], [-4.396, -10.798, 11.637], [-8.793, -5.399, 11.637], [-5.652, -4.628, 11.637], [-8.165, -8.484, 11.637], [-9.421, -10.413, 11.656], [-6.28, -9.641, 11.656], [-5.024, 0.386, 11.656], [-5.652, -12.727, 11.656], [-10.049, -7.328, 11.656], [-7.537, -3.471, 11.656], [-4.396, -2.7, 11.656], [-1.256, -1.928, 11.656], [-6.909, -6.556, 11.656], [-3.768, -5.785, 11.656], [-8.165, -0.386, 11.656], [-3.14, -8.87, 11.656], [-5.024, 0.386, 9.404], [-5.652, -12.727, 9.404], [-4.396, -2.7, 9.404], [-1.256, -1.928, 9.404], [-9.421, -10.413, 9.404], [-6.909, -6.556, 9.404], [-3.768, -5.785, 9.404], [-8.165, -0.386, 9.404], [-6.28, -9.641, 9.404], [-3.14, -8.87, 9.404], [-7.537, -3.471, 9.404], [-10.049, -7.328, 9.404], [-3.768, -13.884, 9.391], [-8.165, -8.484, 9.391], [-6.909, 1.543, 9.391], [-7.537, -11.57, 9.391], [-4.396, -10.798, 9.391], [-1.884, -6.942, 9.391], [-6.28, -1.543, 9.391], [-3.14, -0.771, 9.391], [-8.793, -5.399, 9.391], [-5.652, -4.628, 9.391], [-2.512, -3.857, 9.391], [-5.024, -7.713, 9.391], [-6.909, 1.543, 7.25], [-7.537, -11.57, 7.25], [-6.28, -1.543, 7.25], [-3.14, -0.771, 7.25], [-3.768, -13.884, 7.25], [-8.793, -5.399, 7.25], [-5.652, -4.628, 7.25], [-2.512, -3.857, 7.25], [-8.165, -8.484, 7.25], [-5.024, -7.713, 7.25], [-1.884, -6.942, 7.25], [-4.396, -10.798, 7.25], [-5.652, -12.727, 7.056], [-10.049, -7.328, 7.056], [-1.256, -1.928, 7.056], [-9.421, -10.413, 7.056], [-6.28, -9.641, 7.056], [-3.768, -5.785, 7.056], [-8.165, -0.386, 7.056], [-5.024, 0.386, 7.056], [-3.14, -8.87, 7.056], [-7.537, -3.471, 7.056], [-4.396, -2.7, 7.056], [-6.909, -6.556, 7.056]]}}], "notes_on_the_results": {"notes": ["in the first cell, the atoms of the sheet's lowest plane lie from 2.33 to 3.38 Å over the contact's top plane, and the barriers are means over places that differ by up to 0.29 eV", "in the second cell, the atoms of the sheet's lowest plane lie from 2.57 to 3.40 Å over the contact's top plane, and the barriers are means over places that differ by up to 0.20 eV", "a bond in the sheet has changed by over 10%, so the barriers only say where the free sheet's edges would lie"]}, "run_times": ["starting structure from the learned potential PET-MAD, 2 runs (124 to 148 atoms): 63 to 80 s each on 16 vCPUs (Intel Xeon).", "r²SCAN+rVV10 relaxation in our DFT code, 2 runs (124 to 148 atoms): 2,087 to 2,733 s each on 60 vCPUs (AMD EPYC).", "r²SCAN+rVV10 single point in our DFT code, 2 runs (124 to 148 atoms): 187 to 325 s each on 60 vCPUs (AMD EPYC).", "r²SCAN+rVV10 single points on the whole and its two parts in our DFT code, 2 runs (124 to 148 atoms): 261 to 386 s each on 60 vCPUs (AMD EPYC)."]}